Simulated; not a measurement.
{"formula": "La2Pt4SnGe3", "space_group": "P-4m2", "property": "relaxed structure and formation energy", "method": {"name": "r²SCAN", "program": "our DFT code", "known_error": "On alloys and other crystals with few anions or none in our tests, it missed measured formation enthalpies by 0.05 eV per atom and volumes by 1.5% on average. Its competing phases and elements may have used any of our builds. Put on one zero, their energies agreed within 0.13 meV per atom in nine of ten, but about one magnetic run in fifty ended in another state."}, "notes": ["A learned potential took the relaxation's first steps, and DFT finished it. No distortion of lower symmetry was looked for, except any that an order of spins or orbitals brings, so the crystal may be unstable against one.", "The values with spin–orbit coupling rest on a further run, with no atom moved. All the others leave it out. In our tests on six compounds, our DFT code and VASP differed by 0.01 eV per atom on average in the coupling's effect on the formation energy.", "The hull is built from a list of measured and predicted phases of these elements, in the same method. Most of those were relaxed by a learned potential and then loosely by DFT, which in a few left the potential's cell as it was.", "In our tests the cohesive energies of 22 transition metals missed by 0.4 eV per atom on average, and a compound carries its elements' errors in proportion.", "The states at the Fermi level are averaged over about 0.1 eV.", "A label such as Pt1 counts that element's sites, in the structure's order.", "The formation energy is relative to double hcp La, fcc Pt, grey Sn and diamond Ge.", "Our list of phases has no other structure of this formula, so none was compared.", "r²SCAN puts grey tin, the reference for Sn, about 0.1 eV per atom too far below white tin, the metal (against the real difference in Mehl et al., arXiv:2010.07168). So a metal's formation energy can be about 0.1 eV too high for each Sn atom, as our fit to measured intermetallics also finds, with a wide scatter. That changes its energy above the hull only where elemental Sn is a competing phase."], "values": {"formation_energy_eV_per_atom": -0.997, "energy_above_hull_meV_per_atom": 35, "cohesive_energy_eV_per_atom": 5.54, "band_gap_eV": 0.0, "states_at_fermi_level_per_eV_per_atom": 0.6, "unenhanced_sommerfeld_coefficient_mJ_per_K2_per_mol_of_atoms": 1.41, "density_g_per_cm3": 11.42, "volume_Å3_per_atom": 20.29, "magnetic_order": "none", "formation_energy_with_spin_orbit_eV_per_atom": -0.978, "band_gap_with_spin_orbit_eV": 0.0, "states_at_fermi_level_with_spin_orbit_per_eV_per_atom": 0.58, "dimensions_of_bonding": 3, "is_polar": false, "nearest_neighbours_Å": {"Pt–Ge": 2.47, "Pt–Sn": 2.63, "La–Pt": 3.34}, "neighbours": {"La": "8 Pt (4 at 3.34 and 4 at 3.37 Å), 6 Ge (4 at 3.37 and 2 at 3.46 Å) and 2 Sn at 3.46 Å [1 more Ge at 3.77 Å]", "Pt1 and Pt2": "4 Ge at 2.56 Å, 4 Pt at 3.14 Å and 4 La at 3.34 Å", "Pt3": "3 Ge (1 at 2.47 and 2 at 2.63 Å), 2 Sn at 2.63 Å and 4 La at 3.37 Å", "Sn": "4 Pt at 2.63 Å, 4 Ge at 3.14 Å and 4 La at 3.46 Å [distorted cuboctahedron]", "Ge1": "4 Pt at 2.63 Å, 4 Sn at 3.14 Å and 4 La at 3.46 Å [distorted cuboctahedron]", "Ge2": "5 Pt (1 at 2.47 and 4 at 2.56 Å) and 4 La at 3.37 Å [1 more La at 3.77 Å]"}, "lowest_mixture_of_other_formulas": [{"formula": "LaPt2Ge2", "space_group": "P2_1/c", "share_of_atoms": 0.75, "formation_energy_eV_per_atom": -1.045, "structure_is_from": "the Materials Project"}, {"formula": "LaPt2Sn2", "space_group": "P2_1/c", "share_of_atoms": 0.25, "formation_energy_eV_per_atom": -0.991, "structure_is_by_analogy": true}], "energy_above_that_mixture_meV_per_atom": 35}, "structure": {"cell": {"a": 4.435, "c": 10.312}, "sites": [["La", "2g", 0, 0.5, 0.2425], ["Pt", "1a", 0, 0, 0], ["Pt", "1b", 0.5, 0.5, 0], ["Pt", "2g", 0, 0.5, 0.6377], ["Sn", "1c", 0.5, 0.5, 0.5], ["Ge", "1d", 0, 0, 0.5], ["Ge", "2g", 0, 0.5, 0.8769]], "relaxed_in": "r²SCAN", "before_relaxation": {"source": "a calculated one from the Alexandria database", "space_group": "P-4m2", "cell": {"a": 4.469, "c": 10.347}, "sites": [["La", "2g", 0, 0.5, 0.2404], ["Pt", "1a", 0, 0, 0], ["Pt", "1b", 0.5, 0.5, 0], ["Pt", "2g", 0, 0.5, 0.6384], ["Sn", "1c", 0.5, 0.5, 0.5], ["Ge", "1d", 0, 0, 0.5], ["Ge", "2g", 0, 0.5, 0.8769]]}}, "notes_on_the_results": {"notes": ["No lower state came from starting with parallel or opposed spins."]}, "run_times": {"relaxation_and_ground_state": ["The learned potential PET-MAD, first guess at the structure, which DFT may not use (10 atoms): 10 s on 4 vCPUs (Intel Xeon).", "Our DFT code, r²SCAN single point, 9 runs (10 atoms): from 14 s (256 k-points, light settings) to 41 s (432 k-points) on 4 vCPUs (AMD EPYC), summing to 3.8 min.", "Our DFT code, r²SCAN single point, 3 runs (20 atoms, spin-polarised, light settings): from 18 s (98 k-points) to 35 s (128 k-points) on 16 vCPUs (AMD EPYC), summing to 78 s.", "Our DFT code, r²SCAN relaxation, 2 runs (10 atoms): 14 s (196 k-points, 6 steps) and 17 s (432 k-points, 5 steps) on 16 vCPUs (AMD EPYC).", "Our DFT code, r²SCAN single point with band energies (10 atoms, 256 k-points, bands at 115 k-points): 24 s on 16 vCPUs (AMD EPYC).", "Our DFT code, r²SCAN single point with density of states (10 atoms, 147 k-points, 1,176-point k-mesh for the density of states): 14 s on 16 vCPUs (AMD EPYC).", "Our DFT code, r²SCAN+SOC single point with density of states (10 atoms, 147 k-points, 1,176-point k-mesh for the density of states): 44 s on 16 vCPUs (AMD EPYC).", "Together these used 67 vCPU-minutes."]}}